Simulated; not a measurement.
{"formula": "Ba2Mn2S5", "space_group": "C2/m", "property": "Bader charges", "method": {"name": "r²SCAN, with Bader's analysis of the density", "program": "our DFT code", "known_error": "In our tests on over 100 crystals, our DFT code's and VASP's mean charges of an element differed by 0.01 e in the median, and by about 0.3 e at most, in perchlorates, where our DFT code's match a calculation with all the electrons."}, "notes": ["Sites are numbered by element in the order of the structure's list, and are given only where an element's atoms differ by 0.05 e or more.", "A Bader charge is not an oxidation state: in a salt it's usually smaller, and in an alloy it also counts how the atoms share the space.", "Our own script averages the atoms' charges, and gives any maximum of the density on a bond between two like atoms of a non-metal or metalloid to those atoms.", "The remaining notes are on the crystal's structure and ground state.", "r²SCAN can choose the wrong magnetic order, or give one to a crystal that really has none."], "caution": "The crystal's structure or ground state is in some doubt; see the notes after the results.", "values": {"mean_charges_e": {"Ba": 1.51, "Mn": 1.27, "S": -1.11}, "charges_of_unlike_sites_e": {"S1": -1.25, "S2": -1.12, "S3": -1.03}, "mean_basin_volumes_Å3": {"Ba": 26.8, "Mn": 11.2, "S": 28.7}}, "structure": {"cell": {"a": 13.13, "b": 4.15, "c": 8.069, "beta": 93.79}, "sites": [["Ba", "4i", 0.42, 0, 0.6992], ["Mn", "4i", 0.1629, 0, 0.884], ["S", "2a", 0, 0, 0], ["S", "4i", 0.102, 0, 0.6133], ["S", "4i", 0.2495, 0, 0.1524]], "relaxed_in": "r²SCAN", "starting_structure": "a calculated one from the Alexandria database"}, "ground_state": {"method": "r²SCAN", "program": "our DFT code", "energy_above_hull_meV_per_atom": 85, "magnetic_order": "antiferromagnetic"}, "notes_on_the_results": {"notes": ["The remaining notes are on the crystal's structure and ground state.", "Without a U, the gap in r²SCAN of a compound with moments on an open d shell can be several times too narrow."]}, "run_times": {"this_property": ["Our DFT code, r²SCAN single point with Bader charges (18 atoms, 96 k-points, spin-polarised): 26 s on 16 vCPUs (AMD EPYC)."]}}